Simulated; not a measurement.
{"formula": "Cs2RuTe3O12", "space_group": "R-3m", "property": "electric field gradients and quadrupole couplings", "method": {"name": "r²SCAN", "program": "dft", "known_error": "In our tests on 74 crystals, none a known magnet or with a U, 83 quadrupole couplings lay typically 10% from the measured ones, but small ones can be far off, and in four salts with nearly degenerate d orbitals Fe's Mössbauer splittings were mostly 1.6 to 3 times too large."}, "notes": ["The gradients are for atoms at rest. Vzz is the tensor's principal value of largest size. A coupling is the size of eQVzz/h, for the isotope's tabulated quadrupole moment Q (Stone, IAEA, INDC(NDS)-0833, 2021). A site's number counts its element's sites in the structure's order.", "Spin–orbit coupling is left out, which can move the gradients at and beside Te. In our tests it moved some heavy elements' by next to nothing, and Bi's in Bi₂Se₃ by over half.", "The gradients are those of the magnetic state, whose order, uneven filling of the orbitals or slight distortion can give a site a gradient or an asymmetry that the structure's symmetry forbids. Where it makes a site's atoms differ, the largest is given. An NQR line leaves out the hyperfine field of that order, which would split it.", "The remaining notes are on the crystal's structure and ground state.", "The magnetic orders were compared without spin–orbit coupling, which is strong on Ru, and can change which is lowest.", "r²SCAN can choose the wrong magnetic order, or give one to a crystal that really has none."], "caution": "The crystal's structure or ground state is in some doubt; see the notes after the results.", "structure": {"cell": {"a": 7.27, "c": 17.356}, "sites": [["Cs", "6c", 0, 0, 0.3743], ["Ru", "3a", 0, 0, 0], ["Te", "9d", 0.5, 0, 0.5], ["O", "18h", 0.1296, 0.8704, 0.1897], ["O", "18h", 0.1333, 0.8667, 0.9399]], "relaxed_in": "r²SCAN", "starting_structure": "a guess, made by putting other elements into another crystal's structure, and relaxing or resizing it with learned potentials"}, "values": {"sites": {"Cs": {"Vzz_1e21_V_per_m2": 0.87, "asymmetry": 0.0, "isotope": "133Cs", "quadrupole_coupling_size_MHz": 0.072, "highest_NQR_line_MHz": 0.016}, "Ru": {"Vzz_1e21_V_per_m2": -15.4, "asymmetry": 0.0, "isotope": "101Ru", "quadrupole_coupling_size_MHz": 171, "highest_NQR_line_MHz": 51.3}, "Te": {"Vzz_1e21_V_per_m2": -16.9, "asymmetry": 0.2}, "O1": {"Vzz_1e21_V_per_m2": 14.8, "asymmetry": 0.43, "Vzz_axis": "at right angles to c", "isotope": "17O", "quadrupole_coupling_size_MHz": 9.18, "highest_NQR_line_MHz": 2.66}, "O2": {"Vzz_1e21_V_per_m2": 13.8, "asymmetry": 0.35, "Vzz_axis": "towards a neighbouring Te", "isotope": "17O", "quadrupole_coupling_size_MHz": 8.53, "highest_NQR_line_MHz": 2.5}}}, "ground_state": {"method": "r²SCAN", "program": "dft", "energy_above_hull_meV_per_atom": 0, "magnetic_order": "antiferromagnetic"}, "notes_on_the_results": {"notes": ["By Löwdin's projections, O1's p orbital along the axis of Vzz holds 1.44 electrons, and the two across it 1.81 each on average; O2's p orbital along the axis of Vzz holds 1.43 electrons, and the two across it 1.76 each on average. These counts move charge from anions to cations, so they compare only between sites with like neighbours, and to about 0.03 electron. In our tests such counts followed large changes of a gradient, but not always those of about 10%.", "The remaining notes are on the crystal's structure and ground state.", "Without a U, the gap in r²SCAN of a compound with moments on an open d shell can be several times too narrow."]}, "run_times": {"this_property": ["r²SCAN single point with electric field gradients (36 atoms, 98 k-points, spin-polarised): 14 s on 16 vCPUs (AMD EPYC).", "r²SCAN single point (36 atoms, 98 k-points, spin-polarised): 21 s on 16 vCPUs (AMD EPYC).", "Together these used 9.3 vCPU-minutes."]}}